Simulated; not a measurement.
{"formula": "CoPt2Te6", "space_group": "C2/m", "property": "optical response and colour of a metal", "method": {"name": "r²SCAN+rVV10", "program": "dft", "known_error": "In our tests on 21 metals, its reflectance near 633 nm missed the measured one by 4 percentage points in the median, but by 19 to 28 in copper, TiN and AuAl₂, and in an earlier test by 38 in VN."}, "notes": ["The spectrum is that of independent particles, without local fields or spin–orbit coupling. The free electrons' damping isn't calculated, but taken as 0.1 eV. The transitions between bands are smeared by 0.1 eV, and their lifetimes, which would smooth peaks and dips, are left out.", "A reflectance is a flat surface's at normal incidence, and the colour is that of its mirror reflection in daylight. They and ε are means over polarisations. The film is free-standing and has that mean ε, and the sunlight is AM1.5G. The sphere is far smaller than the wavelength, and a value for a range is a mean over photon energy.", "Local fields would change ε most for light polarised perpendicular to its layers.", "The lowest plasmon is taken as the first energy at which ε₁ rises through zero with an ε₂ under 2, or under 5 if that zero is sharp. The strongest peak of energy loss can lie far higher. Over 8 eV ε₁ often grazes zero, so the plasmon can be many eV wide, and another zero could have counted. Its energy hasn't been tested against measurement."], "values": {"unscreened_plasma_energy_of_free_electrons_eV": 2.45, "least_unscreened_plasma_energy_over_polarisations_eV": 2.1, "polarisation_of_plasmon_and_onset": "in the direction in which the crystal conducts best", "lowest_plasmon_eV": 18.38, "interband_onset_eV": null, "reflectance_percent": {"450 nm": 45, "550 nm": 47, "633 nm": 47, "650 nm": 46}, "permittivity_at_633_nm": {"ε1": 7.8, "ε2": 19}, "interband_ε2": {"0.5 eV": 21, "0.75 eV": 14, "1 eV": 18, "1.25 eV": 20, "1.5 eV": 16, "2 eV": 19, "3 eV": 13, "5 eV": 8.8}, "colour_CIELAB": {"L*": 74, "a*": -1, "b*": 1, "C*": 1}, "sunlight_absorbed_by_an_opaque_piece_percent": 53, "daylight_through_a_10_nm_film_percent": 25, "width_of_hyperbolic_range_eV": 0.0, "absorption_of_a_small_sphere_in_water_um2_per_um3": {"400 to 700 nm": 14, "700 to 1350 nm": 5.1}, "mean_interband_ε2_from_800_to_2500_nm": 17}, "structure": {"cell": {"a": 12.038, "b": 3.913, "c": 10.829, "beta": 113.19}, "sites": [["Co", "2a", 0, 0, 0], ["Pt", "4i", 0.3362, 0, 0.6698], ["Te", "4i", -0.0007, 0, 0.7651], ["Te", "4i", 0.3279, 0, 0.4178], ["Te", "4i", 0.3499, 0, 0.9228]], "relaxed_in": "r²SCAN+rVV10", "starting_structure": "a calculated one from the Alexandria database"}, "ground_state": {"method": "r²SCAN+rVV10", "program": "dft", "energy_above_hull_meV_per_atom": 44, "magnetic_order": "none"}, "notes_on_the_results": {"notes": ["The free electrons' plasma energy is 2.45 eV (3.0 along b, 2.2 at 46° from a and 2.1 at 23° from c). The plasmon is given for light polarised in the direction in which the crystal conducts best. That polarisation's ε₁ first rises through zero at 0.73 eV, but with an ε₂ of 16 that is too damped to count as a plasmon. The lowest zero that is sharp, or has little loss, is the plasmon at 18.38 eV.", "Up to 8 eV, the mean ε₂ of the transitions between bands has local peaks of 20 at 1.2 eV and 9.6 at 5.2 eV. For light polarised in the direction in which the crystal conducts best, the ε₂ of the transitions between bands is already over 1 at 0.3 eV, the lowest energy that is looked at, so no onset is given. A clear window, in which it stays under 1 just above the plasmon, is looked for only where the plasmon lies under 5 eV.", "At 633 nm, by axis, ε is 5.1 + 11i at 9° from a, 8.8 + 23i nearly perpendicular to the ab plane and 9.4 + 22i along b. Depending on the polarisation, the reflectance runs from 37 to 52%, a contrast of 15 points.", "Between 0.5 and 5 eV, a small sphere of it in water absorbs with its most prominent peak at 4.12 eV, where its cross-section for each volume is 48 μm² per μm³ and ε is −0.55 + 6.1i for the polarisation that absorbs most. The sphere's plasmon needs ε₁ near −3.5 and a small ε₂.", "From 2.48 eV to 4.22 eV, ε₁ is negative for one polarisation and positive for another, and that is the widest of several such stretches. But to count as hyperbolic it has to be larger in size than ε₂ in both, and no such range is 0.05 eV wide. Within that stretch it comes nearest at 3.76 eV, where ε is −2.4 + 8.1i along b and 2.6 + 8.5i at 13° from a.", "The remaining notes are on the crystal's structure and ground state.", "The crystal lies 44 meV per atom above another structure of this formula, one built by analogy with a form of PdPt₂Te₆, in space group P-31m.", "Spin–orbit coupling takes the ground state's density of states at the Fermi level from 0.33 to 0.22 per eV per atom."]}, "run_times": {"this_property": ["r²SCAN+rVV10 single point with independent-particle optics (9 atoms, 288 k-points, 144-point k-mesh for the optics, 155 bands, k·p interpolation between the k-points): 37 s on 16 vCPUs (AMD EPYC)."]}}